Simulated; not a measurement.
{"formula": "Sn2SeS3", "space_group": "Pm", "property": "Bader charges", "method": {"name": "r²SCAN+rVV10, with Bader's analysis of the density", "program": "our DFT code", "known_error": "In our tests on over 100 crystals, our DFT code's and VASP's mean charges of an element differed by 0.01 e in the median, and by about 0.3 e at most, in perchlorates, where our DFT code's match a calculation with all the electrons."}, "notes": ["A Bader charge is not an oxidation state: in a salt it's usually smaller, and in an alloy it also counts how the atoms share the space.", "Our own script averages the atoms' charges, and gives any maximum of the density on a bond between two like atoms of a non-metal or metalloid to those atoms.", "The values leave out spin–orbit coupling.", "The remaining notes are on the crystal's structure and ground state.", "The gap in r²SCAN+rVV10 is typically 20 to 30% too narrow, by our tests."], "structure": {"cell": {"a": 6.049, "b": 3.703, "c": 6.408, "beta": 89.96}, "sites": [["Sn", "1a", 0, 0, 0], ["Sn", "1b", 0.003, 0.5, 0.4965], ["Se", "1a", 0.7362, 0, 0.664], ["S", "1a", 0.2435, 0, 0.3305], ["S", "1b", 0.2413, 0.5, 0.8322], ["S", "1b", 0.7616, 0.5, 0.1664]], "relaxed_in": "r²SCAN+rVV10", "starting_structure": "a calculated one from the Open Quantum Materials Database"}, "values": {"mean_charges_e": {"Sn": 1.61, "Se": -0.67, "S": -0.85}, "mean_basin_volumes_Å3": {"Sn": 15.0, "Se": 30.1, "S": 27.8}}, "ground_state": {"method": "r²SCAN+rVV10", "program": "our DFT code", "energy_above_hull_meV_per_atom": 6, "magnetic_order": "none"}, "run_times": {"this_property": ["Our DFT code, r²SCAN+rVV10 single point with Bader charges (6 atoms, 240 k-points): 18 s on 4 vCPUs (AMD EPYC)."]}}